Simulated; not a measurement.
{"material": "amorphous B₄₅Si₃₉H₁₆ at 1.946 g/cm³", "nominal_atomic_percent": {"B": 45.0, "H": 16.0, "Si": 39.0}, "how_its_cells_were_made": "Learned potentials (NEPs) cooled 6 melts of about 113 atoms (starting temperature 2200 to 2600 K) at 4.9 to 20 K/ps, at the stated density. Of several coolings of each, the amorphous one of lowest energy was annealed by the learned potential PET-MAD. The amorphous ones were 6 from NEP89. VASP, in r²SCAN+rVV10 without spin, then relaxed each glass's atoms at 0 K. Springs hindered gas molecules from forming while it was hot. The density is an input. So fast a quench leaves far more dangling bonds than a real film has, and the composition may really crystallise or unmix.", "cell": "Number 2 of 6. One cell's values scatter about the glass's.", "atoms_in_the_cell": {"B": 50, "H": 18, "Si": 44}, "structure": {"method": "A learned potential's quench, last relaxed in r²SCAN+rVV10 by our DFT code.", "cubic_cell_side_angstrom": 11.526, "positions_angstrom": {"B": [[10.45, 5.0, 10.87], [8.31, 10.11, 0.97], [0.31, 8.8, 2.94], [0.93, 4.29, 8.84], [2.05, 9.62, 3.13], [8.76, 0.24, 1.45], [8.66, 3.69, 8.85], [10.02, 2.72, 8.47], [0.35, 4.28, 10.43], [7.85, 0.68, 2.91], [3.81, 9.12, 7.84], [5.64, 10.5, 2.08], [7.57, 11.51, 0.12], [0.05, 2.89, 9.12], [5.92, 0.25, 0.8], [6.13, 0.68, 2.52], [9.34, 4.02, 7.32], [5.36, 9.66, 7.44], [7.32, 1.27, 1.31], [10.45, 1.15, 5.3], [5.31, 11.36, 6.48], [4.35, 0.29, 9.22], [0.25, 5.82, 9.45], [9.89, 6.28, 9.64], [6.85, 10.8, 3.34], [0.35, 5.45, 7.67], [2.54, 0.39, 8.54], [11.31, 3.76, 7.47], [3.68, 1.67, 8.12], [10.38, 5.28, 6.93], [4.23, 1.43, 6.49], [5.86, 11.11, 8.3], [8.97, 5.47, 8.3], [2.99, 10.3, 8.86], [7.13, 9.49, 2.16], [2.61, 1.01, 6.89], [8.96, 4.93, 10.07], [9.94, 3.38, 10.16], [5.34, 1.14, 7.81], [11.38, 0.37, 4.05], [10.73, 10.92, 5.38], [0.64, 11.26, 0.89], [2.47, 10.66, 7.07], [0.86, 10.1, 2.01], [3.55, 11.46, 5.88], [4.76, 9.9, 9.07], [4.08, 9.9, 6.25], [8.5, 10.52, 2.67], [10.75, 6.59, 8.25], [6.55, 10.08, 0.56]], "H": [[10.32, 5.7, 5.82], [9.66, 2.57, 10.99], [0.36, 3.24, 6.57], [7.06, 8.34, 2.47], [9.47, 7.24, 10.22], [6.2, 1.96, 7.97], [10.88, 1.81, 6.18], [3.31, 0.02, 4.67], [10.35, 5.32, 0.5], [7.58, 3.21, 8.94], [7.38, 2.43, 1.02], [7.83, 0.29, 10.53], [1.23, 5.8, 6.96], [1.69, 1.6, 6.42], [8.0, 5.13, 10.76], [2.19, 4.24, 8.61], [9.76, 1.58, 8.23], [8.02, 6.09, 7.94]], "Si": [[8.03, 3.69, 5.81], [3.3, 7.15, 7.78], [4.42, 8.44, 4.78], [1.8, 7.05, 9.7], [3.82, 3.46, 11.3], [10.87, 2.37, 3.45], [8.67, 1.9, 4.37], [2.17, 0.94, 0.32], [7.94, 10.72, 8.22], [2.76, 1.77, 2.48], [0.65, 9.88, 6.39], [5.47, 8.91, 10.73], [4.93, 5.5, 8.3], [1.33, 8.43, 4.68], [11.49, 10.9, 10.56], [9.77, 9.13, 11.48], [5.26, 4.58, 2.91], [4.41, 3.01, 5.3], [7.12, 8.88, 6.84], [5.08, 5.37, 0.67], [2.83, 6.79, 5.4], [4.42, 0.97, 11.16], [10.68, 0.68, 1.84], [0.16, 8.13, 1.07], [5.92, 4.51, 6.31], [8.88, 11.4, 6.1], [1.42, 9.31, 9.68], [11.22, 8.58, 8.07], [5.89, 6.55, 10.36], [7.09, 5.38, 4.3], [6.41, 7.28, 5.36], [3.1, 4.7, 4.21], [4.08, 7.61, 0.8], [6.81, 10.72, 5.29], [4.98, 2.23, 3.15], [1.4, 3.63, 2.83], [1.8, 0.0, 3.64], [2.0, 6.68, 0.43], [9.73, 9.81, 9.33], [3.67, 3.55, 8.97], [1.66, 4.3, 0.49], [4.04, 9.22, 2.6], [1.06, 1.23, 9.65], [10.33, 10.12, 3.54]]}}, "density": {"method": "It's an input.", "g_per_cm3": 1.95}, "pressure": {"method": "The static pressure at that density, in r²SCAN+rVV10 by our DFT code.", "known_error": "It was within 1.5 GPa of VASP's in 19 films. It depends on the quench, and isn't a prediction of a deposited film's stress.", "gpa": -2.1}, "thermal_conductivity": {"method": "Calculated by the harmonic theory of Allen and Feldman, in r²SCAN+rVV10 without spin, by our plane-wave PAW DFT code. That relaxed the cell's atoms again at its volume, to 0.003 eV/Å, and found its force constants by perturbation theory, at 500 eV and the k-point (¼, ¼, ¼). They were interpolated to 4×4×4 wavevectors. The long-ranged forces of the Born charges are left out in this cell, where the filled and empty levels at that k-point, which may be a defect's, lie within 0.5 eV, and the levels there are smeared by 0.05 eV. A mode's diffusivity sums its couplings to the others by the heat flux, and we gave that sum's delta function a Gaussian's standard deviation of 1.5 meV, which is four spacings of the lower half of the modes. The modes have Bose–Einstein statistics, and the structure is frozen at every temperature. Anharmonicity, the long free paths of sound waves, any electrons' heat and a film's interfaces are left out.", "known_error": "It failed its check, and can read far too low. For 17 films of silicon nitride, silicon and carbon at room temperature, it gave a median 0.7 of the measured value, and 0.4 to 1.0 for eight in ten. It told them apart no better than one constant does. Hydrogenated silicon came out at a third of the measured value, and a bulk diamond-like carbon at under a tenth. Three carbon films read 0.8 to 1.5 at room temperature, and 0.4 to 0.9 at 100 K.", "cautions": ["Some of these results are doubtful; see the notes after them."], "at_300_k_w_per_m_k": 0.549, "along_x_y_and_z_at_300_k_w_per_m_k": [0.558, 0.539, 0.551], "by_temperature_w_per_m_k": {"100 K": 0.309, "150 K": 0.418, "200 K": 0.483, "250 K": 0.523, "300 K": 0.549, "400 K": 0.58, "500 K": 0.596, "600 K": 0.605}, "notes_on_the_results": {"cautions": ["In this cell, halving or doubling the Gaussian changes the value at 100 K by 11%."]}}, "run_times": ["r²SCAN+rVV10 relaxation, perturbation theory and Allen–Feldman sums in our DFT code (112 atoms): 515 s on 16 vCPUs (AMD EPYC)."]}